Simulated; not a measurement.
{"formula": "La6BiSb5", "space_group": "C2/m", "property": "Bader charges", "method": {"name": "r²SCAN+rVV10, with Bader's analysis of the density", "program": "our DFT code", "known_error": "In our tests on over 100 crystals, our DFT code's and VASP's mean charges of an element differed by 0.01 e in the median, and by about 0.3 e at most, in perchlorates, where our DFT code's match a calculation with all the electrons."}, "notes": ["A Bader charge is not an oxidation state: in a salt it's usually smaller, and in an alloy it also counts how the atoms share the space.", "Our own script averages the atoms' charges, and gives any maximum of the density on a bond between two like atoms of a non-metal or metalloid to those atoms.", "Electrons between the atoms, as in an electride, count as an atom's unless the density has a maximum there.", "The values leave out spin–orbit coupling."], "structure": {"cell": {"a": 8.019, "b": 13.885, "c": 8.019, "beta": 109.45}, "sites": [["La", "4i", 0.2522, 0, 0.7488], ["La", "8j", 0.2482, 0.332, 0.7485], ["Bi", "2a", 0, 0, 0], ["Sb", "2d", 0, 0.5, 0.5], ["Sb", "4g", 0, 0.3332, 0], ["Sb", "4h", 0, 0.1659, 0.5]], "relaxed_in": "r²SCAN+rVV10", "starting_structure": "a calculated one from the Alexandria database"}, "values": {"mean_charges_e": {"La": 1.59, "Bi": -1.52, "Sb": -1.61}, "mean_basin_volumes_Å3": {"La": 24.6, "Bi": 46.5, "Sb": 45.4}}, "ground_state": {"method": "r²SCAN+rVV10", "program": "our DFT code", "energy_above_hull_meV_per_atom": 0, "magnetic_order": "none"}, "notes_on_the_results": {"notes": ["The remaining notes are on the crystal's structure and ground state.", "Spin–orbit coupling takes the ground state's density of states at the Fermi level from 0.07 to 0.11 per eV per atom."]}, "run_times": {"this_property": ["Our DFT code, r²SCAN+rVV10 single point with Bader charges (12 atoms, 6×6×6 k-mesh): 29 s on 16 vCPUs (AMD EPYC)."]}}